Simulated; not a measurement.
{"property": "capture of carriers at a defect's level", "host": "4H-SiC", "formula": "SiC", "space_group": "P6_3mc", "defect": "Ge on a site of Si next to Mg on a site of Si", "symbol": "Ge_Si–Mg_Si", "level": "(-1/-2)", "lies_on": "the hexagonal site of Si and the quasi-cubic site of Si", "series": ["Capture at the levels of Ge_Si–Mg_Si in 4H-SiC", "Capture at the (-1/-2) level of Ge_Si in 4H-SiC, alone and with a neighbouring defect", "Capture at the (-1/-2) level of Mg_Si in 4H-SiC, alone and with a neighbouring defect"], "method": "Every value is calculated by DFT, and not measured, in our plane-wave PAW DFT code. Each is under its method's name: the screened hybrid HSE06; DD-r²SCAN, which is r²SCAN with a share of 1/ε∞ = 0.151 of unscreened exact exchange; the middle-range hybrid HISS; or plain r²SCAN, whose gap is too narrow. The cell has 160 sites, on r²SCAN's lattice, with a shifted 2×2×2 k-mesh and smooth cutoffs centred on 390 eV (HSE06, DD-r²SCAN, HISS and r²SCAN). Each charge's start came from a search of many sites, shapes and spins in r²SCAN and HSE06, on an earlier build. HSE06 relaxed those starts. To find two states that a downhill path joins, one charge's structure is then given the other charge and relaxed. Each method relaxed both states at those spins, and followed each along the line through the minima, with closed shells kept unpolarised. Lower electronic states were searched for at both minima's structures, and not at the other points. The points take a looser SCF tolerance than the default, which moved a test's energy by under 0.2 meV. Where the carrier leaves its orbital on the defect, the difference of the two curves is extended as a straight line. Levels have Kumagai and Oba's correction (Phys. Rev. B 89, 195205), and count from that method's own band edges. The ions beyond the cell are added, as a second vibration that a point charge displaces, to the relaxation energies, Huang–Rhys factors, light, barriers and cross-sections. Cross-sections follow Alkauskas, Yan and Van de Walle (Phys. Rev. B 90, 075202), on each method's anharmonic curves. All take HSE06's electron–phonon coupling with the bands within 26 meV of the edge, uncorrected for the cell's charge, and a point charge's Sommerfeld factor at HSE06's harmonic mean mass. That analysis is by our own code. There is no spin–orbit coupling, dispersion term, vibrational entropy or narrowing of the gap by vibrations.", "lab_check": {"result": "This kind missed most of the marks that were set before it was compared with measurements. Only its levels passed. The figures are HSE06's, mostly for Si, Ge and GaN, and no gate oxide or silicon nitride was checked.", "levels": "Passed in HSE06 and DD-r²SCAN, and missed in the other two. 55 of 57 were found, and missed by 0.13 eV on average (10% of the gap), and by up to 0.67. DD-r²SCAN's missed by 0.13, HISS's by 0.18 and r²SCAN's by 0.28. Differences within a host missed by 0.14 eV, which is 90% of their mean size, though those over 0.2 eV had the right sign in 93% of pairs. The only three in oxides (Ga₂O₃ and ZnO) were all about 0.4 eV too shallow (34 to 71% of their depth). HSE06's gaps of GaN and AlN are 8% too narrow, and the other hybrids' 5 to 16% too wide. Oxides' gaps may be further off.", "relaxation_energies": "Missed. 20 were too large by 0.17 eV on average (53% of the measured mean), as an offset and not a factor, and the other hybrids' were larger still. In GaN about 0.07 eV of that comes from how the measured ones are defined. Changes within a host were good to 28%, and those over 0.1 eV had the right sign in 96% of pairs. Ten phonon energies were 37% too low, largely as they leave out the ions beyond the cell.", "light": "Missed. All 16 energies were too low, by 0.45 eV on average (17%; DD-r²SCAN's missed by 12% and HISS's by 11%) and by up to 1.3 in ZnO, though changes over 0.2 eV within a host all had the right sign. Ten widths in GaN were within 11% on average, but their order was unreliable.", "cross_sections": "Missed badly. 30 of 44 got a value. The 16 that release under three times their relaxation energy were off by a median factor of 10, and by up to 10⁵. The other 14 were off by a median factor of about 6,000, and by up to 10¹⁰ or more, nearly all too low, as were all 7 at attractive centres.", "barriers": "Missed. The cross-sections' own had a value for only 11, which missed by 0.02 eV on average, or as much as their size. Of the 16 classical barriers on the curves, 8 were under 0.1 eV, and the rest were 0.12 to 2.3 eV. So a high barrier or a small cross-section here doesn't show that the real capture is slow."}, "known_error": "A random sample, of 69 levels of 25 defects, was repeated in HSE06 in a cell about twice as large, at one k-point. In gaps over 2 eV the levels moved by 0.3% of the gap on average, the relaxation energies by 1.5% of their mean and the barriers by 5% of theirs. In narrower gaps those were 1.3%, 7% and 27%, the last mostly in a few cases. Cross-sections typically moved under twofold, but at worst by over 10⁵ (in Ge). By the later, fuller set of those repeats, about one in nine distances between the minima, and one in seven Huang–Rhys factors, moved by 10% or more. Searching 26 crossings in all coordinates changed their barriers by about 20% of their mean, and lowered 5 by over 0.1 eV. In a small cell, VASP's HSE06 repeated 172 sums of the two relaxation energies to 0.3% of their mean in the wider gaps, and to 0.5% in the narrower. In one more it ended in another electronic state, and was 55% higher. A barrier that rests on an extended curve is rough. Searching 61 defects again, with three times the random moves, found a lower state at 7 of their 183 stable charges (4%).", "definitions": "Q is the mass-weighted distance along the straight line from the higher charge's minimum (x = 0) to the lower's (x = 1). A charge's relaxation energy is its energy at the other's structure above its own minimum. Its phonon energy is from the cell's curvature along Q about that minimum, and its Huang–Rhys factor counts the phonons in its relaxation. A barrier on the curves is the least classical energy at which the two states meet, with the carrier at its band's edge. Tunnelling or a crossing off the line can make a real activation energy far lower, and a repulsive centre's field adds to it. Marcus's is (released − λ)²/4λ, for the mean relaxation energy λ, where the two are within twofold. A capture is inverted if it releases more than the final charge's relaxation energy. Light's energies are vertical ones, between the level and that band's edge. They're given where they lie in the gap and both charges keep the carrier on the defect, and don't show that it glows. A width is at half height, for a Gaussian. It takes one vibration along the line for all those in the cell, and so is narrower than they would give wherever soft and stiff ones both take part. A cross-section is for direct capture by many phonons alone, into one final structure, and is the coefficient over √(3kT/m), with the density-of-states mass. It leaves out capture through excited or hydrogen-like states, other vibrations, Auger capture and light, so a real one can be far larger. The carrier is taken to be in its band, though many oxides trap holes by themselves. A host's atom between the sites, with an empty site beside it, has sometimes just swung aside by about 1 Å, with its bonds whole. A small v is a vacancy.", "band_gap_eV": {"HSE06": 3.14, "DD-r²SCAN": 3.5, "HISS": 3.68, "r²SCAN": 2.61}, "level_above_valence_band_eV": {"HSE06": 1.21, "DD-r²SCAN": 1.37, "HISS": 1.48, "r²SCAN": 0.93}, "distance_between_the_minima_u½Å": {"HSE06": 0.82, "DD-r²SCAN": 0.85, "HISS": 0.92, "r²SCAN": 0.71}, "longest_move_of_an_atom_Å": {"HSE06": 0.07, "DD-r²SCAN": 0.07, "HISS": 0.08, "r²SCAN": 0.06}, "part_of_each_relaxation_energy_from_ions_beyond_the_cell_eV": 0.09, "states": [{"charge": -1, "net_spin_μB": 1, "structure_in_HSE06": "One Ge lies on a 4-fold site of Si, with 4 C at 1.93 to 1.95 Å. One Mg lies on a 4-fold site of Si, with 4 C at 2.06 to 2.19 Å. Those two atoms are 3.14 Å apart.", "relaxation_energy_eV": {"HSE06": 0.33, "DD-r²SCAN": 0.35, "HISS": 0.44, "r²SCAN": 0.22}, "phonon_energy_meV": {"HSE06": 56, "DD-r²SCAN": 57, "HISS": 59, "r²SCAN": 52}, "Huang_Rhys_factor": {"HSE06": 5.1, "DD-r²SCAN": 5.4, "HISS": 6.7, "r²SCAN": 3.2}}, {"charge": -2, "net_spin_μB": 0, "structure_in_HSE06": "One Ge lies on a 4-fold site of Si, with 4 C at 1.90 to 1.97 Å. One Mg lies on a 4-fold site of Si, with 4 C at 2.07 to 2.09 Å. Those two atoms are 3.08 Å apart.", "relaxation_energy_eV": {"HSE06": 0.4, "DD-r²SCAN": 0.42, "HISS": 0.49, "r²SCAN": 0.32}, "phonon_energy_meV": {"HSE06": 63, "DD-r²SCAN": 63, "HISS": 64, "r²SCAN": 63}, "Huang_Rhys_factor": {"HSE06": 5.6, "DD-r²SCAN": 6.0, "HISS": 7.0, "r²SCAN": 4.4}}], "electron_capture": {"reaction": "Ge_Si–Mg_Si(-1) + e⁻ → Ge_Si–Mg_Si(-2)", "centre": "repulsive", "energy_released_eV": {"HSE06": 1.93, "DD-r²SCAN": 2.13, "HISS": 2.2, "r²SCAN": 1.68}, "Marcus's_barrier_eV": {"HSE06": 1.69, "DD-r²SCAN": 1.96, "HISS": 1.61, "r²SCAN": 1.87}, "emitted_light_eV": {"HSE06": 1.54, "DD-r²SCAN": 1.71, "HISS": 1.7, "r²SCAN": 1.36}, "its_width_at_0_K_eV": {"HSE06": 0.41, "DD-r²SCAN": 0.43, "HISS": 0.45, "r²SCAN": 0.39}, "absorbed_light_that_frees_the_carrier_eV": {"HSE06": 2.27, "DD-r²SCAN": 2.49, "HISS": 2.63, "r²SCAN": 1.9}, "doubts_on_the_cross_section": "In HSE06 the capture releases over three times its relaxation energy, where one vibration gives far too little, and other routes usually take over.", "direct_multiphonon_cross_section_at_300_K_cm²": {"HSE06": "under 1e-24", "DD-r²SCAN": "under 1e-24", "HISS": "under 1e-24", "r²SCAN": 1.5e-24}, "in_HSE06": {"coupling_eV_per_u½Å": 0.014, "coupling_taken_at": "Ge_Si–Mg_Si(-2)", "Sommerfeld_factor_at_300_K": 0.014}}, "hole_capture": {"reaction": "Ge_Si–Mg_Si(-2) + h⁺ → Ge_Si–Mg_Si(-1)", "centre": "attractive", "energy_released_eV": {"HSE06": 1.21, "DD-r²SCAN": 1.37, "HISS": 1.48, "r²SCAN": 0.93}, "barrier_rests_on_an_extended_curve_in": "HSE06, DD-r²SCAN, HISS and r²SCAN", "Marcus's_barrier_eV": {"HSE06": 0.49, "DD-r²SCAN": 0.62, "HISS": 0.56, "r²SCAN": 0.41}, "emitted_light_eV": {"HSE06": 0.87, "DD-r²SCAN": 1.01, "HISS": 1.05, "r²SCAN": 0.71}, "its_width_at_0_K_eV": {"HSE06": 0.35, "DD-r²SCAN": 0.36, "HISS": 0.4, "r²SCAN": 0.27}, "absorbed_light_that_frees_the_carrier_eV": {"HSE06": 1.6, "DD-r²SCAN": 1.79, "HISS": 1.98, "r²SCAN": 1.24}, "doubts_on_the_cross_section": "In HSE06 the capture releases over three times its relaxation energy, where one vibration gives far too little, and other routes usually take over. An attractive centre often captures much faster through its hydrogen-like states.", "direct_multiphonon_cross_section_at_300_K_cm²": {"HSE06": 2.8e-16, "DD-r²SCAN": 4e-17, "HISS": 9.2e-17, "r²SCAN": 4.3e-16}, "its_range_among_the_hybrids_in_decades": 0.8, "in_HSE06": {"coupling_eV_per_u½Å": 0.11, "coupling_taken_at": "Ge_Si–Mg_Si(-1)", "Sommerfeld_factor_at_300_K": 27.0, "coefficient_at_300_K_cm³_per_s": 2.6e-09, "cross_section_cm²": {"150 K": 3.9e-16, "450 K": 3.5e-16}, "its_activation_energy_near_300_K_eV": 0.0}}, "agreement_between_methods": {"the_level_lies": {"in the gap's lower half": "HSE06, DD-r²SCAN, HISS and r²SCAN"}, "the_lower_barrier_on_the_curves_is": {"the hole's": "HSE06, DD-r²SCAN, HISS and r²SCAN"}, "the_electron's_capture_is": {"inverted": "HSE06, DD-r²SCAN, HISS and r²SCAN"}, "the_hole's_capture_is": {"inverted": "HSE06, DD-r²SCAN, HISS and r²SCAN"}, "range_of_λ_among_the_hybrids_as_percent_of_its_mean": 25}, "atoms_in_HSE06": {"orbital_that_takes_the_carrier": "By Löwdin's projections at x = 0.5 and one k-point, which can make like atoms differ, it has 51% on C1 (mostly p), 5% on C9 (mostly p) and 5% on C8 (mostly p), and 6% on the half of the atoms that is furthest from the defect.", "bonds_and_near_distances_that_change_most_Å_from_-1_to_-2": ["C1–Mg1 2.187 → 2.073", "C1–Si2 1.842 → 1.798", "C1–Si1 1.842 → 1.798", "C1–Ge1 1.933 → 1.895", "Si2–C11 1.877 → 1.900", "C10–Si1 1.876 → 1.899"], "columns": "atom | place at x = 0, in Å from the defect's middle | move to x = 1, in Å | moments at x = 0 and 1, in μB | Bader charges likewise", "nearest_atoms": ["C1 | 1.02 0.59 0.64 | -0.06 -0.03 0.02 | 0.46 0.00 | -2.14 -2.54", "C2 | 2.39 -0.47 -1.91 | 0.00 0.00 0.00 | 0.01 0.00 | -2.55 -2.58", "C3 | 0.79 2.31 -1.91 | 0.00 0.00 0.00 | 0.01 0.00 | -2.55 -2.58", "C4 | -0.81 -0.47 -1.88 | 0.01 0.00 0.00 | 0.02 0.00 | -2.52 -2.56", "C5 | -0.74 -2.40 0.58 | -0.01 -0.01 0.00 | 0.03 0.00 | -2.88 -2.90", "C6 | -2.45 0.56 0.57 | -0.01 -0.01 0.00 | 0.02 0.00 | -2.88 -2.90", "C7 | -0.73 -0.42 3.35 | -0.02 -0.01 0.01 | 0.04 0.00 | -2.86 -2.89", "Si1 | 0.79 2.29 1.31 | 0.02 -0.05 -0.03 | 0.04 0.00 | 2.87 2.88", "Si2 | 2.38 -0.46 1.31 | -0.03 0.05 -0.03 | 0.04 0.00 | 2.87 2.88", "C8 | 2.34 3.14 0.66 | 0.01 0.02 0.00 | 0.04 0.00 | -2.83 -2.87", "C9 | 3.89 0.46 0.66 | 0.02 0.00 0.00 | 0.04 0.00 | -2.83 -2.87", "C10 | 0.79 2.25 3.19 | 0.00 0.00 -0.01 | 0.00 0.00 | -2.87 -2.87", "C11 | 2.34 -0.44 3.19 | 0.00 0.00 -0.01 | 0.00 0.00 | -2.87 -2.87"]}, "curves_in_HSE06": {"columns": "x | Q in u½Å | the cell's energy in eV above its own minimum, of Ge_Si–Mg_Si(-1) | of Ge_Si–Mg_Si(-2). Brackets mark a point that the curve leaves out, as one charge's electrons are changing their state there or before it, and a dash one that wasn't obtained.", "points": ["-3.24 | -2.65 | 2.587 | 4.781", "-2.36 | -1.93 | 1.393 | 3.133", "-1.54 | -1.26 | 0.599 | 1.859", "-0.75 | -0.61 | 0.142 | 0.912", "0.00 | 0.00 | 0.000 | 0.307", "0.25 | 0.20 | 0.016 | 0.175", "0.50 | 0.41 | 0.062 | 0.078", "0.75 | 0.61 | 0.139 | 0.020", "1.00 | 0.82 | 0.244 | 0.000", "1.67 | 1.36 | (0.467) | 0.146", "2.35 | 1.92 | – | 0.610", "3.02 | 2.47 | – | 1.412", "3.71 | 3.03 | – | 2.615"]}, "host_crystal": {"primitive_cell_Å": ["3.0779 0.0000 0.0000", "-1.5390 2.6655 0.0000", "0.0000 0.0000 10.0772"], "supercell_matrix": [[0, 4, 0], [2, -1, -1], [-5, -2, 0]], "nearest_image_Å": 12.3, "means_over_directions_in_r²SCAN": {"optical_permittivity": 6.64, "static_permittivity": 10.0, "mean_longitudinal_optical_phonon_meV": 121}, "masses_of_one_band_and_valley_in_HSE06": {"electron": {"density_of_states": 0.35, "harmonic_mean": 0.34}, "hole": {"density_of_states": 1.6, "harmonic_mean": 0.68}}}, "notes_on_the_results": {"notes_with_values_in_HSE06_unless_they_name_another_method": ["In the search for starts this pair at -1 and -2 lay above its separated parts at every Fermi level, so there it isn't bound, and would last only while they can't move."]}, "run_times": ["HSE06 relaxation and search for lower electronic states in our DFT code, 3 runs (160 atoms): 21 to 29 s each on one H100.", "HSE06 in our DFT code: both charges' relaxations, the points of both curves, and the searches for lower electronic states (160 atoms): 217 s on one H100.", "HSE06 relaxation of the perfect supercell, and band edges in the primitive cell, in our DFT code (160 atoms): 12 s on one H200.", "HSE06 electron–phonon couplings with the band edges in our DFT code (160 atoms): 120 s on one H100.", "DD-r²SCAN in our DFT code: both charges' relaxations, the points of both curves, and the searches for lower electronic states (160 atoms): 232 s on one H100.", "DD-r²SCAN relaxation of the perfect supercell, and band edges in the primitive cell, in our DFT code (160 atoms): 15 s on one H100.", "HISS in our DFT code: both charges' relaxations, the points of both curves, and the searches for lower electronic states (160 atoms): 212 s on one H100.", "HISS relaxation of the perfect supercell, and band edges in the primitive cell, in our DFT code (160 atoms): 33 s on one H200.", "r²SCAN in our DFT code: both charges' relaxations, the points of both curves, and the searches for lower electronic states (160 atoms): 855 s on 32 vCPUs (AMD EPYC 9755).", "r²SCAN relaxation of the perfect supercell, and band edges in the primitive cell, in our DFT code (160 atoms): 17 s on 32 vCPUs (AMD EPYC)."]}